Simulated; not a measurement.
{"formula": "CaWON2", "space_group": "Pmc2_1", "property": "electric field gradients and quadrupole couplings", "method": {"name": "r²SCAN", "program": "dft", "known_error": "In our tests on 74 crystals, 83 quadrupole couplings of various elements lay typically 10% from the measured ones, and within 25% four times in five, though small ones can be far off."}, "notes": ["The gradients are for atoms at rest. Vzz is the tensor's principal value of largest size. A coupling is the size of eQVzz/h, for the isotope's tabulated quadrupole moment Q (Stone, IAEA, INDC(NDS)-0833, 2021). A site's number counts its element's sites in the structure's order.", "Spin–orbit coupling is left out, which can move the gradients at and beside W. In our tests it moved some heavy elements' by next to nothing, and Bi's in Bi₂Se₃ by over half.", "We haven't compared a gradient at W with measurement, so the known error doesn't cover it.", "The remaining notes are on the crystal's structure and ground state.", "The gap in r²SCAN is typically 20 to 30% too narrow, by our tests."], "caution": "Some of these results are doubtful; see the notes after them.", "structure": {"cell": {"a": 3.626, "b": 6.101, "c": 5.801}, "sites": [["Ca", "2a", 0, 0.1614, 0], ["W", "2b", 0.5, 0.3154, 0.4797], ["O", "2b", 0.5, 0.1027, 0.7203], ["N", "2a", 0, 0.2299, 0.4074], ["N", "2b", 0.5, 0.431, 0.1347]], "relaxed_in": "r²SCAN", "starting_structure": "a calculated one from the Open Quantum Materials Database"}, "values": {"sites": {"Ca": {"Vzz_1e21_V_per_m2": -3.42, "asymmetry": 0.88, "isotope": "43Ca", "quadrupole_coupling_size_MHz": 3.37, "highest_NQR_line_MHz": 0.662}, "W": {"Vzz_1e21_V_per_m2": -32.0, "asymmetry": 0.63}, "O": {"Vzz_1e21_V_per_m2": 2.59, "asymmetry": 0.93, "isotope": "17O", "quadrupole_coupling_size_MHz": 1.6, "highest_NQR_line_MHz": 0.428}, "N1": {"Vzz_1e21_V_per_m2": -1.61, "asymmetry": 0.06, "Vzz_axis": "at 70° to its shortest bond (to W)", "isotope": "14N", "quadrupole_coupling_size_MHz": 0.798, "highest_NQR_line_MHz": 0.611}, "N2": {"Vzz_1e21_V_per_m2": 1.05, "asymmetry": 0.73, "Vzz_axis": "at 87° to its shortest bond (to W)", "isotope": "14N", "quadrupole_coupling_size_MHz": 0.517, "highest_NQR_line_MHz": 0.482}}}, "ground_state": {"method": "r²SCAN", "program": "dft", "energy_above_hull_meV_per_atom": 0, "magnetic_order": "none"}, "notes_on_the_results": {"notes": ["By Löwdin's projections, N1's p orbital along the axis of Vzz holds 1.50 electrons, and the two across it 1.37 each on average; N2's p orbital along the axis of Vzz holds 1.39 electrons, and the two across it 1.39 each on average. These counts move charge from anions to cations, so they compare only between sites with like neighbours, and to about 0.03 electron. In our tests an imbalance of under 0.2 electron followed the gradient poorly.", "Where the asymmetry is near 1, Vzz's sign and axis say little."]}, "run_times": {"this_property": ["r²SCAN single point with electric field gradients (10 atoms, 300 k-points): 19 s on 4 vCPUs (AMD EPYC).", "r²SCAN single point (10 atoms, 300 k-points): 19 s on 4 vCPUs (AMD EPYC).", "Together these used 2.5 vCPU-minutes."]}}